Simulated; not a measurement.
{"formula": "SrFe2AmO6", "space_group": "Pmn2_1", "property": "Mössbauer parameters", "of": {"nucleus": "57Fe"}, "method": {"name": "r²SCAN", "program": "dft"}, "notes": ["The parameters are for atoms at rest. Velocities are for the γ ray of 14.41 keV. They are calculated without the U, on the structure and in the magnetic order that r²SCAN+U gave. The splitting has the sign of eQVzz, for the excited level's tabulated quadrupole moment Q of +160 mb (Stone, IAEA, INDC(NDS)-0833, 2021).", "The isomer shift is against α-iron, at room temperature, from the density at the nucleus by a straight line that is fitted to the measured shifts of 37 sites. It puts iron(III) oxides about 0.1 mm/s too high, and high-spin iron(II) salts as much too low. A negative field opposes the moment. The field isn't given as a value for a crystal with a gap, or with O, S, F, Cl or Br, since in high-spin iron(III) salts the functional gives only about 55% of the measured one, and in high-spin iron(II) salts the orbital and dipolar parts, which are left out, can cancel most of it.", "Spin–orbit coupling is left out, which can move the gradients at and beside Am. In our tests it moved some heavy elements' by next to nothing, and Bi's in Bi₂Se₃ by over half.", "The gradients are those of the magnetic state, whose order, uneven filling of the orbitals or slight distortion can give a site a gradient or an asymmetry that the structure's symmetry forbids.", "A range runs over a site's atoms, which the magnetic state makes differ.", "The remaining notes are on the crystal's structure and ground state.", "Nearly all the compounds of Am from which the hull is built are copies of like elements' compounds, so a missing competing phase is likelier than usual.", "A partly filled 5f shell has several states in r²SCAN, and a calculation can end in one that is up to 0.1 eV per atom above the lowest, with another gap and another ranking of the magnetic orders. In our tests against measurement, r²SCAN bound trivalent americium too weakly, by about 0.8 eV for each Am atom, and tetravalent by 0.4. So it can make americium divalent where it really isn't.", "The ground state's moments on americium are the spins alone, without the orbital moments that spin–orbit coupling brings. In trivalent americium, the usual kind, the orbital moment cancels the spin, so americium may really have no moment.", "r²SCAN puts the filled 5f levels of americium too high and the empty ones too low, so the real gap may be much wider than r²SCAN's, as it was by 1.5 to 2 eV in our tests of three dioxides.", "r²SCAN+U can choose the wrong magnetic order, or give one to a crystal that really has none."], "values": {"sites": {"Fe": {"isomer_shift_mm_per_s": {"from": 0.46, "to": 0.5}, "quadrupole_splitting_mm_per_s": {"from": -0.5, "to": -0.46}, "Vzz_1e21_V_per_m2": {"from": -2.91, "to": -2.66}, "asymmetry": {"from": 0.42, "to": 0.55}, "Vzz_axis": "towards a neighbouring O", "contact_hyperfine_field_T": null, "spin_moment_in_atomic_sphere_μB": 3.72}}}, "structure": {"cell": {"a": 7.745, "b": 5.577, "c": 5.476}, "sites": [["Sr", "2a", 0, 0.2284, 0], ["Fe", "4b", 0.2503, 0.7562, 0.0037], ["Am", "2a", 0, 0.7079, 0.4933], ["O", "2a", 0, 0.277, 0.4772], ["O", "2a", 0, 0.7846, 0.0884], ["O", "4b", 0.2021, 0.9258, 0.6832], ["O", "4b", 0.2473, 0.4466, 0.8102]], "relaxed_in": "r²SCAN+U (U = 2.5 eV on Fe)", "starting_structure": "a guess, made by putting other elements into another crystal's structure, with its cell estimated from like compounds, by learned potentials and a fit to DFT's volumes"}, "ground_state": {"method": "r²SCAN+U", "program": "dft", "energy_above_hull_meV_per_atom": 43, "magnetic_order": "ferrimagnetic"}, "notes_on_the_results": {"notes": ["At Fe the calculation gives a contact hyperfine field of −32.6 to −29.9 T.", "By Löwdin's projections, Fe's d orbitals hold 5.90 electrons, and dxy + dx²−y² − (dxz + dyz)/2 − dz² is −0.02, with z along the axis of Vzz. These counts move charge from anions to cations, so they compare only between sites with like neighbours, and to about 0.03 electron. A positive imbalance makes Vzz more positive, but uneven p orbitals, which aren't counted, often outweigh it."]}, "run_times": {"this_property": ["r²SCAN single point (20 atoms, 36 k-points, spin-polarised): 38 s on 4 vCPUs (AMD EPYC).", "r²SCAN single point, 2 runs (20 atoms, 168 k-points, spin-polarised): 42 s to 2.0 min each on 16 vCPUs.", "r²SCAN single point with electric field gradients (20 atoms, 168 k-points, spin-polarised): 1.7 min on 16 vCPUs (Intel Xeon).", "Together these used 74 vCPU-minutes."]}}